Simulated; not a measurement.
{"formula": "SmB6O8[B(OH)3](OH)5", "space_group": "P-1", "property": "refractive index and optical absorption", "method": {"name": "r²SCAN+rVV10 by independent particles, moved to HSE06's gap, without excitons, local fields, phonons or spin–orbit coupling", "program": "our DFT code", "known_error": "We have no test with 4f electrons held in the core, and in our tests on 54 other crystals with direct gaps over 1.2 eV, it missed the refractive index measured below the gap by 3% on average."}, "notes": ["Local fields would lower the index and the absorption most for light polarised perpendicular to its layers. In our tests on four layered semiconductors, that index less the one within the layers was 0.2 to 0.6 too high, so a large birefringence may be half the real one, and a small one many times too small or of the wrong sign. The 4f electrons of Sm are held in the core, so every transition from or to them is missing, and the real crystal can absorb light below these onsets.", "The onsets share the error of HSE06's gap. In our tests on 19 crystals other than halides to which it gave over 6 eV, HSE06 missed the measured gap, mostly an edge of absorption, by 0.65 eV on average, and was usually too narrow.", "The remaining notes are on the crystal's structure and ground state.", "Sm is calculated as trivalent, with its 4f electrons held in the core, so their moment and levels are left out. Its PAW file is pslibrary's, regenerated with an added f projector that was set by agreement with VASP.", "Sm's empty 4f level may really lie below the conduction band, and narrow the gap.", "The gap in r²SCAN+rVV10 is usually too narrow, unless a real 4f level lies inside it."], "values": {"refractive_index_at_long_wavelengths": 1.57, "electronic_permittivity": 2.47, "refractive_index_at_589_nm": 1.58, "refractive_index_at_589_nm_by_polarisation": {"at 32° from b": 1.55, "at 24° from c": 1.59, "at 38° from a": 1.6}, "birefringence_at_long_wavelengths": 0.054, "birefringence_at_589_nm": 0.055, "abbe_number": 87, "onset_of_direct_absorption_at_1_per_μm_eV": 7.92, "onset_above_band_gap_eV": 0.1, "onset_of_direct_absorption_at_10_per_μm_eV": 8.65, "direct_absorption_at_589_nm_per_μm": 0, "efficiency_of_an_ideal_solar_cell_0.5_μm_thick_by_direct_absorption_percent": 0.0}, "structure": {"cell": {"a": 6.792, "b": 7.124, "c": 12.279, "alpha": 92.61, "beta": 99.63, "gamma": 102.22}, "sites": [["Sm", "2i", 0.2106, 0.2401, 0.4544], ["H", "2i", 0.0427, 0.1639, 0.1348], ["H", "2i", 0.0348, 0.6084, 0.0842], ["H", "2i", 0.1296, 0.5661, 0.6446], ["H", "2i", 0.2025, 0.7405, 0.2244], ["H", "2i", 0.2741, 0.5105, 0.8746], ["H", "2i", 0.3938, 0.2355, 0.0875], ["H", "2i", 0.4501, 0.1727, 0.9099], ["H", "2i", 0.4845, 0.9735, 0.6366], ["B", "2i", 0.066, 0.8295, 0.3625], ["B", "2i", 0.1212, 0.0071, 0.7801], ["B", "2i", 0.2655, 0.756, 0.5447], ["B", "2i", 0.2808, 0.6667, 0.0144], ["B", "2i", 0.3231, 0.2941, 0.7073], ["B", "2i", 0.3432, 0.6241, 0.368], ["B", "2i", 0.4091, 0.4014, 0.225], ["O", "2i", 0.0442, 1.0005, 0.3055], ["O", "2i", 0.1005, 0.8993, 0.8667], ["O", "2i", 0.1217, 0.6923, 0.6191], ["O", "2i", 0.1262, 0.3042, 0.6392], ["O", "2i", 0.1659, 0.8932, 0.4771], ["O", "2i", 0.1751, 0.6936, 0.098], ["O", "2i", 0.1878, 0.5277, 0.9301], ["O", "2i", 0.2058, 0.7387, 0.3068], ["O", "2i", 0.286, 0.5915, 0.4743], ["O", "2i", 0.3018, 0.1338, 0.7782], ["O", "2i", 0.302, 0.4333, 0.308], ["O", "2i", 0.3209, 0.2498, 0.1495], ["O", "2i", 0.4107, 0.4735, 0.7796], ["O", "2i", 0.4494, 0.2702, 0.6243], ["O", "2i", 0.4751, 0.8479, 0.5999], ["O", "2i", 0.4764, 0.7654, 0.0172]], "relaxed_in": "r²SCAN+rVV10", "starting_structure": "a measured one from the Crystallography Open Database"}, "ground_state": {"method": "r²SCAN+rVV10", "program": "our DFT code", "energy_above_hull_meV_per_atom": 0, "magnetic_order_without_4f_moments": "none"}, "notes_on_the_results": {"notes": ["Every transition is moved up by 1.32 eV, which makes the least direct gap 7.83 eV, as in HSE06. That is also its band gap, to within 0.02 eV.", "The transition across r²SCAN+rVV10's least direct gap, at Γ, is forbidden or nearly so: its Kane energy 2|p|²/m is under 0.01 eV. The first transition at that point whose mean Kane energy is 1 eV or more lies 1.12 eV higher.", "Some polarisation reaches 1 per μm at 7.89 eV, and at 8.25 eV all of them do, a spread of 0.36 eV. The first polarisation lies at 45° from a and the last at 25° from c, 74° apart.", "Up to 15 eV, the mean ε₂, smoothed by 0.1 eV, has a peak of 2.9 at 11.3 eV."]}, "run_times": {"this_property": ["Our DFT code, HSE06 single point with band energies (64 atoms, 12 k-points, bands at 7 k-points): 8.5 min on 16 vCPUs (AMD EPYC).", "Our DFT code, r²SCAN+rVV10 single point with independent-particle optics (64 atoms, 32 k-points, 308 bands, k·p interpolation between the k-points): 79 s on 16 vCPUs (AMD EPYC).", "Our DFT code, r²SCAN+rVV10 single point with independent-particle optics (64 atoms, 32 k-points, 1 k-point for the optics, 124 empty bands): 51 s on 16 vCPUs (AMD EPYC).", "Together these used 2.8 vCPU-hours."]}}